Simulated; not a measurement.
{"property": "core-level binding energies and their shifts (XPS)", "surface": "bare Ir(111)", "species": "Ti(OiPr)4 (tetraisopropoxotitanium), adsorbed whole. 3 of its O are each bonded to 1 Ir of the surface.", "structure_from": "r²SCAN+rVV10 in our DFT code relaxed it, after a search with a learned potential. It's the lowest structure found in which the adsorbate stays whole, and its reactions, which may lead lower, weren't searched for. In that functional it lies at -2.69 eV from the clean slab and the free adsorbate.", "series": ["Core levels after adsorption of compounds of Ti on bare Ir(111), changing the ligands", "Core levels after adsorption of Ti(OiPr)4 on the close-packed faces of bare metals, changing the metal"], "slab": "The slab was cut from the bulk crystal, with 4 atomic layers. The lowest 2 are held at the bulk's places. Its pattern was then repeated in a wider cell. Here its cell has 100 Ir, Ti, 12 C, 4 O and 28 H in all, on 1.59 nm², which makes 0.63 of the added species per nm².", "definition": "A binding energy is the energy that takes one electron out of that atom's core shell, with the other electrons relaxed and the nuclei held, as in the main line of an X-ray photoelectron spectrum (XPS). It counts from the Fermi level. For a shift from a gas, the clean face's work function is added. A shift is this line less the other, so that a positive one is a higher binding energy. Its initial-state part is the change in the depth of the shell's Kohn–Sham level without a hole, and its final-state part is the rest, which is negative where the hole is better screened. Satellites, multiplets and vibrations are left out.", "method": "Plane-wave PAW DFT in VASP 6.6.1, in r²SCAN, RPBE and PBEsol, all on that one structure, with a cutoff of 450 eV, real-space projectors, Gaussian smearing of 0.15 eV, a shifted 3×3 mesh, and the Coulomb kernel cut off across the vacuum. The PAW files are Ir, Ti_sv, C, O and H. Each energy is the difference of two self-consistent total energies, with and without the hole (ΔSCF). The hole is spherical and has no spin, and the rest of the core is frozen. The runs have no spin. The electron goes to the Fermi level. Our own classical correction, for a charge and its mirror image with the calculated dipole, takes out the repulsion of the hole's periodic images. Charges are Bader's, from critic2, and count the hole's own. They're only a rough guide to a shift, since a hole makes its atom's basin swell, and the border between two atoms of one element moves easily. So a species' gain of Bader electrons overstates what the hole draws from the slab, most of all where its atom is bonded to the surface. A bond here is a distance within about 0.4 Å of the sum of two covalent radii.", "scale": "The calculation gives only differences, so each functional is made to match one measured line of each element, which no shift depends on: Ti 2p3/2 at 453.8 eV from the Fermi level in titanium (as given by the X-Ray Data Booklet); O 1s at 539.9 eV in H2O gas (as given by Ozaki et al., 2016); C 1s at 290.84 eV in CH4 gas (as given by Wang and Chong, 2025); Ir 4f7/2 at 60.8 eV from the Fermi level in iridium (as given by the X-Ray Data Booklet).", "known_errors": "Our lab check was on faces of metals, clean and with atoms or small molecules. r²SCAN missed 19 measured shifts of the substrate's own top atoms by 0.07 eV on average, or 20% of their mean size (RPBE by 0.06 eV and PBEsol by 0.06 eV), and by 0.1 at most, and had the right sign in 15 of the 15 of 0.2 eV or more. It missed 34 binding energies by 0.20 eV on average, or 0.05% (RPBE by 0.26 eV and PBEsol by 0.27 eV), and by 0.7 at most. In a change of those from one species or surface to another it missed by 0.29 eV, or 23% of the changes' mean size. That met our own marks. It had no case like this one, with such a species on this sort of substrate, so these values' errors may be larger. A transition metal's own line in a compound is less sure: r²SCAN missed 6 measured shifts of Ti, Cr, Fe and Co between gases by 0.45 eV on average, or 18% (HSE06 by 0.30 eV). The scale of Ti is set in a metallic crystal, and carries over to other materials less well. On such scales r²SCAN's binding energies of gases were off from measurements by -0.1 to +0.1 eV for Sn, -1.2 to -0.3 eV for Ti, -1.1 to -0.3 eV for Cr, +0.3 to +0.4 eV for Fe and +0.2 to +0.9 eV for Co (at most 0.3%), and no other element was tested. A distance between such a line and another element's has that error too, and shifts between like compounds should be surer. On the molecules by which we chose the PAW files, r²SCAN's shifts differed on average from those of all-electron PySCF, whose whole core relaxes, by 0.09 eV for Ti (3%; 3 molecules; 0.10 eV in the final-state part alone), 0.03 eV for O (2%; 8 molecules; 0.05 eV in the final-state part alone) and 0.05 eV for C (1%; 10 molecules; 0.03 eV in the final-state part alone). No all-electron calculation has tested the frozen core of Ir. In tests on Al, Cu or Ru, a line moved by 0.02 eV on average and 0.07 at most with the holes twice as far apart, at the same coverage (6 holes, in PBEsol); by 0.01 eV on average and 0.02 at most with a finer k-mesh (6 holes, in PBEsol); by 0.04 eV on average and 0.14 at most with a cutoff of 600 eV and exact projectors (6 holes, in r²SCAN). At the top of a tall species the holes' distance moved one by 0.11 eV. No thicker slab of a metal was tested. No shift of a surface species from a free molecule was checked against measurements, and such a one also has the error of the face's vacuum level. The lines are for this coverage, and include the field of the species in the other cells. In three PBEsol tests outside metals, a quarter of the coverage moved a line by 0.14 to 0.37 eV, or 14 to 27% of the species' change to the vacuum level. A line also depends on its structure: bonds 0.02 Å shorter moved one molecule's Hf 4f by 0.22 eV.", "substrate": {"about": "Its own lines are of a hole in a supercell of 64 atoms of the bulk crystal, at the slab's calculated lattice. The scales' crystals have lattices of their own, so even a pure metal's line can differ a little from the one that sets its scale.", "binding_energy_eV": {"Ir 4f7/2": {"r²SCAN": 60.81, "RPBE": 60.81, "PBEsol": 60.81}}, "clean_face's_work_function_eV": {"r²SCAN": 5.56, "RPBE": 5.35, "PBEsol": 5.64}, "work_function_with_the_species_in_r²SCAN_eV": 3.68}, "lines": [{"line": "Ti 2p3/2", "atom": "Ti1", "which_is": "Ti in Ti(OiPr)4, bonded to 4 O", "atoms_like_it_with_itself": 1, "bond_lengths_ang": {"O": [1.79, 1.87, 1.87, 1.87]}, "height_over_the_clean_face's_outermost_heavy_atom_ang": 2.6, "doubt": "So cases with and without spin compare poorly.", "binding_energy_eV": {"RPBE": 456.01, "PBEsol": 455.97}, "shifts": [{"from": "free Ti(OiPr)4's Ti bonded to 4 O", "eV": {"RPBE": -0.64, "PBEsol": -0.37}, "initial-state_part_in_r²SCAN_eV": 2.63, "final-state_part_in_r²SCAN_eV": -3.21}], "in_r²SCAN": {"bader_charge_without_and_with_the_hole_e": [2.17, 1.83], "species'_gain_of_bader_electrons_with_the_hole": 1.08, "correction_for_the_hole's_images_already_included_eV": 0.0}}, {"line": "O 1s", "atom": "O2", "which_is": "O in Ti(OiPr)4, bonded to C and Ti, and to Ir of the surface", "atoms_like_it_with_itself": 3, "bond_lengths_ang": {"C": [1.44], "Ti": [1.87], "surface Ir": [2.18]}, "height_over_the_clean_face's_outermost_heavy_atom_ang": 2.3, "binding_energy_eV": {"r²SCAN": 531.38, "RPBE": 531.35, "PBEsol": 531.5}, "shifts": [{"from": "free Ti(OiPr)4's O bonded to C and Ti", "eV": {"r²SCAN": 0.62, "RPBE": 0.53, "PBEsol": 0.71}, "initial-state_part_in_r²SCAN_eV": 3.0, "final-state_part_in_r²SCAN_eV": -2.38}], "in_r²SCAN": {"bader_charge_without_and_with_the_hole_e": [-1.11, -0.72], "species'_gain_of_bader_electrons_with_the_hole": 0.59, "correction_for_the_hole's_images_already_included_eV": -0.01}}, {"line": "C 1s", "atom": "C3", "which_is": "C in Ti(OiPr)4, bonded to H, O and 2 C", "atoms_like_it_with_itself": 4, "bond_lengths_ang": {"H": [1.12], "O": [1.44], "C": [1.51, 1.51]}, "height_over_the_clean_face's_outermost_heavy_atom_ang": 2.9, "binding_energy_eV": {"r²SCAN": 285.84, "RPBE": 285.8, "PBEsol": 285.82}, "shifts": [{"from": "free Ti(OiPr)4's C bonded to H, O and 2 C", "eV": {"r²SCAN": -0.35, "RPBE": -0.47, "PBEsol": -0.32}, "initial-state_part_in_r²SCAN_eV": 2.02, "final-state_part_in_r²SCAN_eV": -2.37}], "in_r²SCAN": {"bader_charge_without_and_with_the_hole_e": [0.46, -0.57], "species'_gain_of_bader_electrons_with_the_hole": 0.53, "range_of_the_like_atoms'_initial-state_shifts_from_this_one_eV": [-0.01, 0.31], "correction_for_the_hole's_images_already_included_eV": -0.02}}, {"line": "O 1s", "atom": "O4", "which_is": "O in Ti(OiPr)4, bonded to C and Ti", "atoms_like_it_with_itself": 1, "bond_lengths_ang": {"C": [1.42], "Ti": [1.79]}, "height_over_the_clean_face's_outermost_heavy_atom_ang": 4.4, "doubt": "The hole draws much of an electron from the slab, although it lies over 4 Å above the surface. That state may be weak in a spectrum, whose main line would then lie higher.", "binding_energy_eV": {"r²SCAN": 531.36, "RPBE": 531.29, "PBEsol": 531.44}, "shifts": [{"from": "free Ti(OiPr)4's O bonded to C and Ti", "eV": {"r²SCAN": 0.6, "RPBE": 0.46, "PBEsol": 0.65}, "initial-state_part_in_r²SCAN_eV": 2.54, "final-state_part_in_r²SCAN_eV": -1.94}], "in_r²SCAN": {"bader_charge_without_and_with_the_hole_e": [-1.14, -0.71], "species'_gain_of_bader_electrons_with_the_hole": 0.69, "correction_for_the_hole's_images_already_included_eV": -0.08}}, {"line": "C 1s", "atom": "C5", "which_is": "C in Ti(OiPr)4, bonded to 3 H and C", "atoms_like_it_with_itself": 8, "bond_lengths_ang": {"H": [1.09, 1.09, 1.09], "C": [1.51]}, "height_over_the_clean_face's_outermost_heavy_atom_ang": 3.7, "binding_energy_eV": {"r²SCAN": 284.71, "RPBE": 284.75, "PBEsol": 284.65}, "shifts": [{"from": "free Ti(OiPr)4's C bonded to 3 H and C", "eV": {"r²SCAN": 0.12, "RPBE": 0.01, "PBEsol": 0.13}, "initial-state_part_in_r²SCAN_eV": 1.81, "final-state_part_in_r²SCAN_eV": -1.69}], "in_r²SCAN": {"bader_charge_without_and_with_the_hole_e": [0.05, -1.09], "species'_gain_of_bader_electrons_with_the_hole": 0.44, "range_of_the_like_atoms'_initial-state_shifts_from_this_one_eV": [-0.1, 0.36], "correction_for_the_hole's_images_already_included_eV": -0.05}}, {"line": "Ir 4f7/2", "atom": "Ir6", "which_is": "surface Ir bonded to 9 Ir, and to O of the species", "atoms_like_it_with_itself": 3, "bond_lengths_ang": {"Ir": "2.69 to 2.81", "species O": [2.18]}, "height_over_the_clean_face's_outermost_heavy_atom_ang": 0.1, "binding_energy_eV": {"r²SCAN": 60.64, "RPBE": 60.62, "PBEsol": 60.64}, "shifts": [{"from": "the substrate's own line", "eV": {"r²SCAN": -0.17, "RPBE": -0.18, "PBEsol": -0.17}, "initial-state_part_in_r²SCAN_eV": -0.21, "final-state_part_in_r²SCAN_eV": 0.04}], "in_r²SCAN": {"bader_charge_without_and_with_the_hole_e": [0.05, -0.1], "correction_for_the_hole's_images_already_included_eV": 0.0}}], "agreement_of_the_functionals": {"shifts_whose_sign_they_agree_on": 5, "shifts_whose_sign_they_disagree_on": 0, "other_shifts_within_0.1_eV_of_zero_in_one_or_more": 1, "their_mean_span": "0.15 eV, or 38% of the shifts' mean size"}, "clean_face's_top_atoms'_binding_energies_in_r²SCAN_eV": ["Ir bonded to 9 Ir, 0.0 Å deep: 60.34", "Ir bonded to 12 Ir, 2.2 Å deep: 60.96"], "structure": {"about": "In Å, with z along the outward normal. The atoms with lines are numbered, and the rest of the species and the slab's nearest atoms follow.", "cell_ang": [[13.555, 0.0, 0.0], [-6.777, 11.739, 0.0], [0.0, 0.0, 25.0]], "atoms": ["Ti1 0.00 0.00 0.00", "O2 -0.16 1.84 -0.32", "C3 2.93 -0.99 0.33", "O4 0.02 0.00 1.79", "C5 2.92 -2.30 1.08", "Ir6 1.39 -0.84 -2.48", "C 0.72 1.26 3.74", "C 0.28 -0.09 3.18", "C -0.94 -0.60 3.93", "H 1.58 1.66 3.19", "H -0.09 1.98 3.67", "H 1.00 1.15 4.79", "H 1.10 -0.81 3.31", "H -1.77 0.10 3.80", "H -1.26 -1.58 3.57", "H -0.72 -0.68 4.99", "C -1.99 2.54 1.12", "C -0.79 2.97 0.30", "C 0.26 3.79 1.01", "H -2.68 1.98 0.49", "H -1.69 1.93 1.97", "H -2.51 3.43 1.49", "H -1.19 3.60 -0.54", "H 1.03 4.10 0.30", "H -0.19 4.70 1.42", "H 0.72 3.23 1.81", "C -3.26 -1.63 1.20", "C -2.15 -2.17 0.33", "C -1.12 -3.06 0.99", "O -1.51 -1.05 -0.33", "H -3.78 -2.45 1.70", "H -2.87 -0.95 1.96", "H -3.98 -1.09 0.58", "H -2.62 -2.76 -0.49", "H -0.58 -2.53 1.78", "H -0.40 -3.41 0.24", "H -1.61 -3.93 1.42", "C 3.30 0.24 1.13", "O 1.65 -0.82 -0.32", "H 3.91 -2.48 1.52", "H 2.69 -3.12 0.41", "H 2.18 -2.28 1.88", "H 3.67 -1.08 -0.50", "H 4.34 0.16 1.44", "H 3.20 1.13 0.51", "H 2.67 0.34 2.01", "Ir -1.38 3.91 -2.60", "Ir 4.08 -0.81 -2.60", "Ir -2.74 -3.18 -2.60", "Ir -0.01 1.60 -2.48", "Ir -1.42 -0.84 -2.49", "Ir 2.70 -3.19 -2.60", "Ir 1.34 -2.36 -4.73", "Ir 2.69 -0.03 -4.74", "Ir -0.02 -0.03 -4.69", "Ir 2.73 1.56 -2.59", "Ir -0.01 -3.20 -2.59", "Ir 1.36 3.91 -2.59", "Ir -2.77 1.54 -2.59", "Ir -4.11 -0.81 -2.59", "Ir -8.14 -3.17 -2.59", "Ir -6.79 -5.50 -2.58", "Ir -5.45 -3.16 -2.58", "Ir -4.09 3.88 -2.58"]}, "run_times": ["the ground state of a slab in VASP, in PBEsol and then RPBE and then r²SCAN (145 atoms): 6,859 s on 16 vCPUs (Intel Xeon).", "a core hole of a slab in VASP, in PBEsol and then RPBE and then r²SCAN, 6 runs (145 atoms): 6,664 to 12,091 s each on 16 vCPUs (AMD EPYC, Intel Xeon)."]}